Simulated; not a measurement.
{"formula": "Ba5LaIn6", "space_group": "Immm", "property": "orbital make-up of the electronic states", "method": {"name": "r²SCAN, with Löwdin's projections of the states", "program": "our DFT code", "known_error": "In our tests on 61 crystals, our DFT code and VASP agreed within 0.05 eV on a centre and 1 point on a share nine times in ten, but another choice of orbitals often changes a share by 10 to 60% of itself, and typically moves a centre by 0.1 eV, or by 0.3 for an early metal's d and 0.7 for a metal's p."}, "notes": ["Our DFT code projects the states on free atoms' orbitals, made orthogonal by Löwdin's method, and our own script averages over energy, so counts and shares are approximate.", "A shell's centre is the mean energy of the middle 80% of its filled states, over all its element's atoms, and its marks are the means around their 10% and 90% points. Its count includes its share of the bonds, so a formally empty shell has one too.", "Energies are from the Fermi level, and states are counted down to −12 eV, or −17 for Ba 5p, La 5d, In 5s and In 5p. A shell may have gaps between its marks, so its centre is a mean and needn't be a level. Weight in a distant band can pull a mark far out, and the centre too.", "Densities of states are of both spins, and are converged to about 5%, except beside narrow peaks and in dips. Those at the Fermi level are averaged over about 0.1 eV, so beside a steep edge they take in its tail.", "The rest of the states lies in shells that aren't named, such as most elements' outer s, or in no orbital, as between the atoms. Most metals' empty p shells aren't projected on, so their neighbours' counts and shares take in part of that weight.", "The empty d shell of Ba is projected on for the shares, and not for the counts.", "The d shells of Ba and La are wide enough to take in part of the neighbours' states, so their weight in the filled states and at the Fermi level can be too high.", "The f shell of La is empty in the free atom, so its count is mixed in from other states, and its weight in the filled states and at the Fermi level depends much on the projection.", "These states are calculated without spin–orbit coupling, which would split Ba 5p and In 5p."], "values": {"filled_shells": {"Ba 5p": {"electrons_per_atom": 6.0, "centre_eV": -14.12, "lower_mark_eV": -14.6, "upper_mark_eV": -13.8}, "La 5d": {"electrons_per_atom": 2.2, "centre_eV": -1.85, "lower_mark_eV": -5.1, "upper_mark_eV": -0.3}, "La 4f": {"electrons_per_atom": 0.1, "centre_eV": -0.89, "lower_mark_eV": -3.4, "upper_mark_eV": -0.2}, "In 5s": {"electrons_per_atom": 1.5, "centre_eV": -5.02, "lower_mark_eV": -6.0, "upper_mark_eV": -3.3}, "In 5p": {"electrons_per_atom": 2.5, "centre_eV": -1.12, "lower_mark_eV": -4.6, "upper_mark_eV": -0.3}}, "states_at_the_fermi_level_per_eV_per_atom": 0.62, "mean_states_per_eV_per_atom_in_ranges_from_the_fermi_level": {"−1.5 to 0 eV": 0.87, "−0.3 to 0 eV": 0.71, "0 to 0.3 eV": 0.45, "0 to 1.5 eV": 0.8}, "shares_at_the_fermi_level_percent": {"In 5p": 49, "Ba 5d": 31, "La 5d": 11, "In 5s": 3, "La 4f": 1, "the rest": 5}, "states_at_the_fermi_level_per_eV_per_atom_of_its_element": {"Ba 5d": 0.45, "La 5d": 0.8, "La 4f": 0.081, "In 5s": 0.042, "In 5p": 0.61}}, "structure": {"cell": {"a": 6.038, "b": 8.145, "c": 18.151}, "sites": [["Ba", "2a", 0, 0, 0], ["Ba", "4i", 0, 0, 0.3119], ["Ba", "4j", 0.5, 0, 0.1555], ["La", "2d", 0.5, 0, 0.5], ["In", "4h", 0, 0.2004, 0.5], ["In", "8l", 0, 0.2891, 0.1565]], "relaxed_in": "r²SCAN", "starting_structure": "a calculated one from the Alexandria database"}, "ground_state": {"method": "r²SCAN", "program": "our DFT code", "energy_above_hull_meV_per_atom": 43, "magnetic_order": "none"}, "notes_on_the_results": {"notes": ["Within 1.5 eV of the Fermi level the density of states, per eV and atom and averaged over about 0.1 eV, is highest (1.53) at +1.45 eV. Within 1.5 eV of the Fermi level it is lowest (0.39) at +0.15 eV."]}, "run_times": {"this_property": ["Our DFT code, r²SCAN single point with density of states, 2 runs (12 atoms, 6×6×6 k-mesh, 12×12×12 k-mesh for the density of states): 82 to 87 s each on 16 vCPUs (AMD EPYC).", "Of these, the runs added for the analysis of the shells (methods run: r²SCAN) used 23 vCPU-minutes.", "Of these, the runs added for the analysis of the Fermi level (methods run: r²SCAN) used 22 vCPU-minutes.", "A calculation may also rest on runs that weren't added for it."]}}